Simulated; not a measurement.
{"formula": "BaNb4O5F", "space_group": "P4/mmm", "property": "relaxed structure and formation energy", "method": {"name": "r²SCAN", "program": "dft", "known_error": "On oxides and halides in our tests, it missed measured formation enthalpies by 0.07 eV per atom and volumes by 1% on average. Its competing phases and elements may have used any of our builds. Put on one zero, their energies agreed within 0.13 meV per atom in nine of ten, but about one magnetic run in fifty ended in another state."}, "notes": ["A learned potential took the relaxation's first steps, and DFT finished it. No distortion of lower symmetry was looked for, except any that an order of spins or orbitals brings, so the crystal may be unstable against one.", "The hull is built from a list of measured and predicted phases of these elements, in the same method. Most of those were relaxed by a learned potential and then loosely by DFT, which in a few left the potential's cell as it was.", "In our tests the cohesive energies of 22 transition metals missed by 0.4 eV per atom on average, and a compound carries its elements' errors in proportion.", "The states at the Fermi level are averaged over about 0.1 eV.", "A label such as Nb1 counts that element's sites, in the structure's order.", "The formation energy is relative to bcc Ba, bcc Nb, O₂ molecules and F₂ molecules.", "Our list of phases has no other structure of this formula, so none was compared."], "structure": {"cell": {"a": 4.224, "c": 8.216}, "sites": [["Ba", "1a", 0, 0, 0], ["Nb", "2e", 0, 0.5, 0.5], ["Nb", "2h", 0.5, 0.5, 0.2695], ["O", "1b", 0, 0, 0.5], ["O", "4i", 0, 0.5, 0.2414], ["F", "1c", 0.5, 0.5, 0]], "relaxed_in": "r²SCAN", "before_relaxation": {"source": "a calculated one, made by putting other elements into a structure from the Materials Project or the Crystallography Open Database and relaxing it with the learned potential PET-OMat", "space_group": "P4/mmm", "cell": {"a": 4.26, "c": 8.373}, "sites": [["Ba", "1a", 0, 0, 0], ["Nb", "2e", 0, 0.5, 0.5], ["Nb", "2h", 0.5, 0.5, 0.2722], ["O", "1b", 0, 0, 0.5], ["O", "4i", 0, 0.5, 0.2429], ["F", "1c", 0.5, 0.5, 0]]}}, "values": {"formation_energy_eV_per_atom": -2.671, "energy_above_hull_meV_per_atom": 45, "cohesive_energy_eV_per_atom": 6.57, "band_gap_eV": 0.0, "states_at_fermi_level_per_eV_per_atom": 0.18, "unenhanced_sommerfeld_coefficient_mJ_per_K2_per_mol_of_atoms": 0.42, "density_g_per_cm3": 6.89, "volume_Å3_per_atom": 13.33, "magnetic_order": "none", "dimensions_of_bonding": 3, "is_polar": false, "nearest_neighbours_Å": {"Nb–O": 2.11, "Nb–F": 2.21, "Ba–O": 2.9}, "neighbours": {"Ba": "8 O at 2.90 Å and 4 F at 2.99 Å [BaO₈F₄ cuboctahedron]", "Nb1": "4 O (2 at 2.11 and 2 at 2.12 Å) and 8 Nb (4 at 2.84 and 4 at 2.99 Å)", "Nb2": "4 O at 2.12 Å, 1 F at 2.21 Å and 4 Nb at 2.84 Å [NbO₄F square pyramid]", "O1": "4 Nb at 2.11 Å", "O2": "3 Nb at 2.12 Å and 2 Ba at 2.90 Å", "F": "2 Nb at 2.21 Å (180° apart) and 4 Ba at 2.99 Å"}, "shortest_distances_of_other_pairs_Å": {"Ba–Nb": 3.72}, "lowest_mixture_of_other_formulas": [{"formula": "BaNb7O9", "space_group": "P4/mmm", "share_of_atoms": 0.773, "formation_energy_eV_per_atom": -2.515, "structure_is_from": "the Materials Project"}, {"formula": "BaF2", "space_group": "Fm-3m", "share_of_atoms": 0.136, "formation_energy_eV_per_atom": -4.183, "structure_is_from": "the Materials Project"}, {"formula": "NbO", "space_group": "Pm-3m", "share_of_atoms": 0.091, "formation_energy_eV_per_atom": -2.218, "structure_is_from": "the Materials Project"}], "energy_above_that_mixture_meV_per_atom": 45}, "notes_on_the_results": {"notes": ["Through its 8 O and 4 F, Ba shares faces with 4 Ba and 8 Nb, and corners with 4 Ba and 8 Nb. Through its 4 O, Nb1 shares corners with 4 Ba and 10 Nb (Nb–O–Nb 84 to 180°). Through its 4 O and 1 F, Nb2 shares faces with 4 Ba, and corners with 9 Nb (Nb–O/F–Nb 84 to 180°).", "No lower state came from starting with parallel or opposed spins. The first, coarse run had moments, which died in the relaxation."]}, "run_times": {"relaxation_and_ground_state": ["The learned potential PET-MAD, first guess at the structure, which DFT may not use (11 atoms): 9 s on 4 vCPUs (AMD EPYC).", "r²SCAN single point, 17 runs: from 4 s (11 atoms, 128 k-points, light settings) to 49 s (22 atoms, 64 k-points, spin-polarised, light settings) on 4 vCPUs, summing to 4.0 min.", "r²SCAN relaxation, 2 runs (11 atoms, 294 k-points, spin-polarised, 5 steps): 28 to 44 s each on 4 vCPUs.", "r²SCAN single point with band energies (11 atoms, 294 k-points, bands at 158 k-points): 17 s on 4 vCPUs (Intel Xeon 6975P-C).", "Together these used 23 vCPU-minutes."]}}